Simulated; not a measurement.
{"formula": "Ni(O2)Cl", "space_group": "P-1", "property": "plasma frequency and Fermi velocity", "method": {"name": "r²SCAN+U+rVV10 (U = 2.4 eV on Ni)", "program": "The DFT code and BoltzTraP2 26.3.1", "known_error": "In our tests on 28 metals, its plasma frequencies missed the measured ones by 13% in the median and were mostly too high, most of all in the magnets Fe and FeSn, at 1.7 and 2.6 times the measured."}, "notes": ["BoltzTraP2 interpolated the bands from 2601 irreducible k-points. The sums over the Fermi surface are at 300 K, without spin–orbit coupling. The plasma frequency is Drude's, unscreened. All electrons are taken to have one mean free path λ, which isn't calculated. Correlations that make electrons heavier are left out.", "These figures depend on the U, and this method can leave a real Mott insulator metallic.", "These are the figures of the magnetic order that is given, and can change much with that order.", "The remaining notes are on the crystal's structure and ground state.", "r²SCAN+U+rVV10 can choose the wrong magnetic order, or give one to a crystal that really has none."], "caution": "The crystal's structure or ground state is in some doubt; see the notes after the results.", "values": {"plasma_frequency_eV": 0.72, "rms_fermi_velocity_1e5_m_per_s": 0.9, "resistivity_times_mean_free_path_1e-16_ohm_m2": 92.2, "lowest_plasma_frequency_eV": 0.47, "highest_plasma_frequency_eV": 0.99, "resistivity_times_mean_free_path_along_best_axis_1e-16_ohm_m2": 54.5, "resistivity_times_mean_free_path_along_worst_axis_1e-16_ohm_m2": 192, "spin_polarisation_of_current_percent": 100}, "structure": {"cell": {"a": 3.662, "b": 6.003, "c": 5.896, "alpha": 116.78, "beta": 98.38, "gamma": 91.62}, "sites": [["Ni", "2i", 0.22, 0.0029, 0.2531], ["Cl", "2i", 0.2119, 0.7585, 0.4772], ["O", "2i", 0.2117, 0.1813, 0.0363], ["O", "2i", 0.4771, 0.745, 1.0072]], "relaxed_in": "r²SCAN+U+rVV10 (U = 2.4 eV on Ni)", "starting_structure": "a calculated one from the Alexandria database"}, "ground_state": {"method": "r²SCAN+U+rVV10", "program": "dft", "energy_above_hull_meV_per_atom": 159, "magnetic_order": "ferromagnetic", "kind_of_order_is_decided_in_this_method": false}, "notes_on_the_results": {"notes": ["The plasma frequency is 0.99 eV at 15° from a, 0.60 at 19° from the normal to the ab plane and 0.47 at 13° from the normal to the ac plane, with a root mean square of 0.72.", "The resistivity times λ is 54.5 × 10⁻¹⁶ Ω m² at 17° from a, 112 at 18° from the normal to the ab plane and 192 at 16° from the normal to the ac plane, with a harmonic mean of 92.2.", "The mean plasma frequency is 0.72 eV for the majority spin and 0.00 eV for the minority spin, which add in squares. In these sums the two spins have 0.35 and 0.00 states per eV and atom. With one relaxation time, the current's spin polarisation is 100%, in favour of the majority spin.", "The remaining notes are on the crystal's structure and ground state.", "The magnetic order is undecided, since the lowest states are too close to rank with confidence.", "The crystal's O₂ or O₃ groups have unpaired electrons, which r²SCAN+U+rVV10 spreads into a band. The superoxides of K, Rb and Cs are really insulators (Kováčik et al., 2012, arXiv:1206.1423), and this crystal may well be one too."]}, "run_times": {"this_property": ["r²SCAN+U+rVV10 single point with band energies, 7 runs (8 atoms, 832 k-points, spin-polarised): from 17 s (bands at 354 k-points) to 2.1 min (bands at 992 k-points) on 16 vCPUs, summing to 4.2 min.", "BoltzTraP2, band interpolation and Boltzmann transport, 3 runs (8 atoms, 3 bands): from 2 s (354 irreducible k-points) to 31 s (2,601 irreducible k-points) on 4 vCPUs (AMD EPYC), summing to 38 s.", "Together these used 69 vCPU-minutes."]}}